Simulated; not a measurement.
{"formula": "CsK2InBr6", "space_group": "R3", "property": "band gap", "method": {"name": "HSE06, without phonons or spin–orbit coupling, but for the values that name the coupling", "program": "dft"}, "notes": ["Coordinates of k are in the reciprocal axes of the conventional cell."], "structure": {"cell": {"a": 8.061, "c": 20.679}, "sites": [["Cs", "3a", 0, 0, 0], ["K", "3a", 0, 0, 0.199], ["K", "3a", 0, 0, 0.7204], ["In", "3a", 0, 0, 0.5172], ["Br", "9b", 0.0647, 0.3806, 0.1111], ["Br", "9b", 0.079, 0.6878, 0.2637]], "relaxed_in": "r²SCAN+rVV10", "starting_structure": "a calculated one from the Alexandria database"}, "values": {"band_gap_eV": 4.1, "gap_type": "indirect", "valence_top_at": "zone-boundary point k = (0.5, 0, 0.5)", "conduction_bottom_at": "Γ", "least_direct_gap_eV": 4.24, "least_direct_gap_at": "Γ", "band_gap_with_spin_orbit_eV": 4.02}, "ground_state": {"method": "r²SCAN+rVV10", "program": "dft", "energy_above_hull_meV_per_atom": 69, "band_gap_eV": 3.39, "magnetic_order": "none"}, "notes_on_the_results": {"notes": ["The gap with spin–orbit coupling is HSE06's, less the 0.08 eV that the coupling takes from the gap in r²SCAN on this structure."], "on_the_method": {"known_error": "In our tests on ten ionic halides to which it gave 4 to 6 eV, HSE06 was 1.1 to 2.6 eV narrower than the measured band gap."}}, "run_times": {"this_property": ["HSE06 single point with band energies (10 atoms, 16 k-points, bands at 2 k-points): 35 s on 16 vCPUs (Intel Xeon).", "r²SCAN single point, 2 runs (10 atoms): 11 s (3×3×3 k-mesh) and 25 s (100 k-points) on 4 vCPUs (Intel Xeon).", "r²SCAN single point with band energies, 2 runs (10 atoms, 3×3×3 k-mesh): 27 s (bands at 25 k-points) and 35 s (bands at 43 k-points) on 4 vCPUs (Intel Xeon).", "r²SCAN+SOC single point with band energies (10 atoms, 3×3×3 k-mesh, with a search for the band edges over many further k-points): 28 s on 16 vCPUs (Intel Xeon).", "Together these used 23 vCPU-minutes.", "Of these, the runs added for a study of the band edges with spin–orbit coupling (methods run: r²SCAN, r²SCAN+SOC) used 14 vCPU-minutes.", "A calculation may also rest on runs that weren't added for it."]}}